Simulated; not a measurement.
{"formula": "K2MnO4", "space_group": "Pnma", "property": "magnetic ordering temperature, exchange couplings and magnons", "method": {"name": "r²SCAN+U (U = 1.7 eV on Mn) fit to collinear orders' energies, with a classical Monte Carlo", "program": "The DFT code and UppASD 6.0.2", "known_error": "On oxides and fluorides with a U it was mostly too low, and came within a quarter of the measured ordering temperature for 7 of 9 in our first test but only 1 of 11 in a second, where it gave 0.1 to 2 times the measured one, and it was far too high for a ferromagnetic iodide."}, "notes": ["These values belong to the calculated collinear order, which may well not be the real one, and another order would have others.", "The couplings are from the energies of collinear orders, with the relaxed crystal held. 21 runs were made, in cells of up to 56 atoms. The k-meshes have 24 to 54 points.", "The Curie–Weiss temperature is much rougher than an ordering temperature, and can have the wrong sign where couplings compete.", "A coupling's neighbours are the number of such pairs that an atom of its first site has, on average.", "With the same couplings, quantum spins S would have mean-field and Curie–Weiss temperatures (S + 1)/S times as large as these classical ones.", "With a U the couplings and magnons may still be too strong. Classical spins order too low, which can hide that in the temperature.", "The remaining notes are on the crystal's structure and ground state.", "In our tests on oxides, the gap in r²SCAN with a U missed measured ones by 0.5 eV on average, and was about as often too wide as too narrow.", "r²SCAN+U can choose the wrong magnetic order, or give one to a crystal that really has none."], "caution": "The crystal's structure or ground state is in some doubt; see the notes after the results.", "structure": {"cell": {"a": 7.628, "b": 5.812, "c": 10.321}, "sites": [["K", "4c", 0.0145, 0.25, 0.1965], ["K", "4c", 0.3377, 0.25, 0.9133], ["Mn", "4c", 0.2708, 0.25, 0.5785], ["O", "4c", 0.2038, 0.25, 0.427], ["O", "4c", 0.4848, 0.25, 0.5818], ["O", "8d", 0.1919, 0.0218, 0.6513]], "relaxed_in": "r²SCAN+U (U = 1.7 eV on Mn)", "starting_structure": "a calculated one from the Materials Project"}, "values": {"curie_temperature_K": 3.0, "mean_field_temperature_K": 5.3, "curie_weiss_temperature_K": 5.3, "model_keeps_the_order": true, "magnon_bandwidth_meV": 7.2, "spin_wave_stiffness_meV_Å2": 5.9, "exchange_stiffness_pJ_per_m": 0.02, "mean_spins_with_what_they_induce_μB": {"Mn": 1.0}, "chief_couplings": [{"pair": "Mn–Mn", "distance_Å": 4.83, "neighbours": 2, "J_meV": 0.51}, {"pair": "Mn–Mn", "distance_Å": 5.2, "neighbours": 2, "J_meV": -0.01}, {"pair": "Mn–Mn", "distance_Å": 5.3, "neighbours": 2, "J_meV": 0.23}, {"pair": "Mn–Mn", "distance_Å": 5.81, "neighbours": 2, "J_meV": -0.25}, {"pair": "Mn–Mn", "distance_Å": 5.93, "neighbours": 4, "J_meV": 0.08}, {"pair": "Mn–Mn", "distance_Å": 7.8, "neighbours": 4, "J_meV": 0.02}]}, "measured": ["Measured: Curie-Weiss temperature -7 K."], "ground_state": {"method": "r²SCAN+U", "program": "dft", "energy_above_hull_meV_per_atom": 0, "magnetic_order": "ferromagnetic", "kind_of_order_is_decided_in_this_method": false}, "notes_on_the_results": {"notes": ["They are fitted to E = −Σ J e·e over pairs of unit vectors, so a positive J favours parallel spins. There are 9 couplings, out to 9.4 Å, which take in those of longer bonds. Of the couplings, 3 are too small to tell from none, and taken as none. The fit misses the energies by 0.01 meV per spin, where those energies span 1.8 meV per spin.", "All of one atom's couplings add up to: Mn +1.36 meV.", "In the model this order is stable against every small turn, so no spiral, canting or other order lies lower.", "The magnons are from linear spin-wave theory without anisotropy. Their stiffness is the geometric mean of three principal values that run from 1.0 to 19 meV Å².", "The remaining notes are on the crystal's structure and ground state.", "The magnetic order is undecided, since the lowest states are too close to rank with confidence.", "The gap depends on the order: in r²SCAN+U and on the same k-points, another state, with opposed spins and no net moment, has a gap that is 0.20 eV wider."]}, "run_times": {"this_property": ["r²SCAN+U single point, 21 runs (spin-polarised): from 15 s (28 atoms, 54 k-points) to 1.9 min (56 atoms, 24 k-points) on 16 vCPUs, summing to 14 min.", "UppASD, classical Heisenberg Monte Carlo temperature scan with the model's ground state and spin waves (4 spins and 32 couplings per cell, supercells of some thousands of spins): 21 s on 16 vCPUs (AMD EPYC).", "Together these used 3.7 vCPU-hours."]}}